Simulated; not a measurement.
{"formula": "VRh6Sb", "space_group": "P4/mmm", "property": "Bader charges", "method": {"name": "r²SCAN, with Bader's analysis of the density", "program": "our DFT code", "known_error": "In our tests on over 100 crystals, our DFT code's and VASP's mean charges of an element differed by 0.01 e in the median, and by about 0.3 e at most, in perchlorates, where our DFT code's match a calculation with all the electrons."}, "notes": ["A Bader charge is not an oxidation state: in a salt it's usually smaller, and in an alloy it also counts how the atoms share the space.", "Our own script averages the atoms' charges, and gives any maximum of the density on a bond between two like atoms of a non-metal or metalloid to those atoms.", "Electrons between the atoms, as in an electride, count as an atom's unless the density has a maximum there.", "The values leave out spin–orbit coupling."], "values": {"mean_charges_e": {"V": 1.32, "Rh": -0.33, "Sb": 0.67}, "mean_basin_volumes_Å3": {"V": 9.0, "Rh": 14.9, "Sb": 15.6}}, "structure": {"cell": {"a": 3.848, "c": 7.715}, "sites": [["V", "1a", 0, 0, 0], ["Rh", "1c", 0.5, 0.5, 0], ["Rh", "1d", 0.5, 0.5, 0.5], ["Rh", "4i", 0, 0.5, 0.2343], ["Sb", "1b", 0, 0, 0.5]], "relaxed_in": "r²SCAN", "starting_structure": "a calculated one from the Alexandria database"}, "ground_state": {"method": "r²SCAN", "program": "our DFT code", "energy_above_hull_meV_per_atom": 0, "magnetic_order": "none"}, "run_times": {"this_property": ["Our DFT code, r²SCAN single point with Bader charges (8 atoms, 810 k-points): 23 s on 4 vCPUs (AMD EPYC)."]}}